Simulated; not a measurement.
{"formula": "Ag2PO3F", "space_group": "C2/c", "property": "lattice thermal conductivity", "of": {"temperature_K": 300}, "method": {"name": "the phonons' Boltzmann equation with three-phonon, four-phonon and isotope scattering, and wave-like tunnelling between branches, on forces from r²SCAN", "program": "The DFT code, phono3py 4.13 and FourPhonon 1.3, with our own scripts for the force constants", "known_error": "In our tests near 300 K, some in PBEsol, crystals that were too anharmonic for this method or had imaginary modes came out at 0.3 to 4 times the measured value."}, "notes": ["An element's sites are numbered in the order in which the structure lists them.", "Wavevectors q are in the reciprocal axes of the conventional cell.", "The remaining notes are on the crystal's structure and ground state.", "r²SCAN puts Cu's and Ag's filled d levels too high, so such a compound's gap is typically 0.8 to 1.5 eV too narrow, and can close."], "caution": "Some of these results are doubtful; see the notes after them.", "structure": {"cell": {"a": 9.35, "b": 5.446, "c": 14.825, "beta": 84.83}, "sites": [["Ag", "4a", 0, 0, 0], ["Ag", "4e", 0, 0.0336, 0.25], ["Ag", "8f", 0.1255, 0.4466, 0.6768], ["P", "8f", 0.1947, 0.4506, 0.883], ["O", "8f", 0.0802, 0.2547, 0.8751], ["O", "8f", 0.1539, 0.1491, 0.1146], ["O", "8f", 0.1839, 0.3364, 0.3176], ["F", "8f", 0.1571, 0.4339, 0.4805]], "relaxed_in": "r²SCAN", "starting_structure": "a measured one from the Crystallography Open Database"}, "values": {"conductivity_W_per_m_K": null}, "ground_state": {"method": "r²SCAN", "program": "dft", "energy_above_hull_meV_per_atom": 4, "magnetic_order": "none"}, "notes_on_the_results": {"notes": ["The conductivity isn't settled, since at 300 K the calculated widths of its phonons are on average 15.0% of their frequencies, and we trust this perturbation theory only up to 8%. Without four-phonon scattering, whose calculated rates are unsure once they are so high, the mean width would be 9.0%. The fitted force constants give no imaginary phonon.", "The solution itself came to 0.57 W/(m K), as a mean over directions. That and the figures below may be far off, and count as no values. In our tests, crystals that were too anharmonic mostly came out at 0.4 to 0.9 times their measured conductivities, but CuI at 4 times. The force constants were fitted to the forces in 70 randomly displaced supercells, with Born charges found by perturbation theory with r²SCAN.", "By direction, the solution came to 0.60 W/(m K) along a, 0.56 along b and 0.56 along c, and its principal values are 0.54, 0.56 and 0.62. The lowest lies 25° from the normal to a and b.", "The heat capacity is 2.33 MJ/(m³ K). In displacements as large as classical thermal motion's, the cubic forces are 15% of the harmonic ones. The strongest bonds set that figure, which says little of a loosely held atom. Over all the modes, most of which carry little heat, the phonons' widths are on average 15.0% of their frequencies, and would be 9.0% without four-phonon scattering. Four-phonon collisions make 33% of the scattering of those that carry the heat.", "Half of the heat is carried by phonons below 35 cm⁻¹, and nine tenths below 404, in a spectrum that reaches 1145 and whose widest gap runs from 542 to 769. Half is carried by free paths of over 1.2 nm, in modes that hold 2.3% of the heat capacity. Half is carried by phonons that are faster than 1.2 km/s, and half by those that live longer than 1.1 ps. These medians follow whichever modes still carry the heat, so more scattering can raise them.", "By frequency, in steps of 100 cm⁻¹ from zero, the shares of the heat are 73, 12, 2, 2, 3 and 3%, with 4% above 600. By branch, counted from the lowest at each wavevector, the first 6 carry 14, 20, 8, 5, 8 and 2%, and the other 78 together 43%.", "These are the 8 modes with the largest shares of the heat on this mesh of 210 wavevectors, each with its number of equivalent wavevectors, its frequency, speed and lifetime, and their joint share: branch 5 at q = (0, 1/7, 0), ×2, 31 cm⁻¹, 2.9 km/s, 2.6 ps, 3.2%; branch 2 at q = (0, 1/7, 1/3), ×4, 17 cm⁻¹, 1.5 km/s, 4.0 ps, 2.0%; branch 5 at q = (0, 0, 1/3), ×2, 26 cm⁻¹, 2.2 km/s, 2.7 ps, 1.7%; branch 3 at q = (1/5, 0, 0), ×2, 26 cm⁻¹, 2.6 km/s, 2.1 ps, 1.6%; branch 2 at q = (1/5, 0, 0), ×2, 10 cm⁻¹, 1.6 km/s, 5.4 ps, 1.5%; branch 2 at q = (1/5, 1/7, 0), ×4, 13 cm⁻¹, 1.3 km/s, 3.7 ps, 1.4%; branch 2 at q = (0, 1/7, 0), ×2, 11 cm⁻¹, 1.4 km/s, 4.6 ps, 1.4%; branch 2 at q = (1/5, 0, 1/3), ×2, 13 cm⁻¹, 1.4 km/s, 5.2 ps, 1.2%. The modes nearest Γ also stand for the longer waves that the mesh misses, so their shares, and those of the lowest frequencies, depend on the mesh. The four-phonon rates are sampled at random, so the lifetime and share of a mode that is scattered mostly that way can be far off.", "It would be 28% higher without four-phonon scattering, the same with one isotope of each element, and the same by relaxation times. Tunnelling between modes gives 73% of it, or 0.41 W/(m K), which is left out of the shares of the heat above. Our own correction for the longest sound waves, which phono3py's mesh samples poorly, gives 3% of the conductivity. In grains of 100 nm, whose walls scatter every phonon, it is 0.57 W/(m K), or 100% as much. That includes 0.41 W/(m K) of tunnelling, which was calculated again with the walls' scattering added to the modes' widths. Of the heat in those grains, tunnelling aside, half is carried below 36 cm⁻¹ and nine tenths below 406, and the lowest three branches carry 41%. With tunnelling, the conductivity within such a grain is 0.60 W/(m K) along a, 0.55 along b and 0.55 along c. Tunnelling isn't calculated again for the mean values without four-phonon scattering and with one isotope of each element, but is held at 0.41 W/(m K).", "By the fitted force constants, the lowest optical mode at Γ is 27 cm⁻¹, moving the atoms mostly along b, with 65% of its kinetic energy on Ag (38% on Ag1 and 27% on Ag3), 14% on O and 11% on P; and the lowest mode of the waves that double the cell, at q = (0, 0, 1/2), is 13 cm⁻¹, with 69% of its kinetic energy on Ag (35% on Ag3 and 17% on Ag2) and 16% on O. Under 40 cm⁻¹ the fit can be off by tens of cm⁻¹, and can hide a weak instability. A mode can be low because its atoms are heavy, so these shares needn't show which atom is held most loosely.", "At 300 K its phonons are strongly damped. Heat then also shifts their frequencies, which is left out, and can change the value by a third or more. The widths and the four-phonon share may be too high, and the conductivity too low, since the crystal has stiff bonds, with phonons up to 1145 cm⁻¹, and where such bonds swing, as in a molecular ion, this method can overstate four-phonon scattering.", "A separate calculation of its harmonic spectrum, by frozen waves, found no imaginary mode at its own wavevectors."]}, "run_times": {"this_property": ["Drawing of randomly displaced supercells: 3 s on 4 vCPUs (AMD EPYC).", "r²SCAN single point, 74 runs: from 13 s (112 atoms, 3 k-points) to 94 s (140 atoms, 12 k-points) on 16 vCPUs (AMD EPYC), summing to 38 min.", "r²SCAN DFPT permittivity and Born charges with their ground state (28 atoms, 72 k-points, further k-points of its own for the field's response): 2.6 min on 16 vCPUs (AMD EPYC).", "phono3py and FourPhonon, phonon Boltzmann transport with three-phonon scattering and randomly sampled four-phonon processes, after a fit of force constants to given forces (28 atoms, 210 three-phonon q-points): 14 min on 16 vCPUs (AMD EPYC).", "Together these used 14 vCPU-hours."]}}